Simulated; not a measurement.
{"formula": "C6H12N2S4", "space_group": "C2/m", "property": "spin–orbit splittings at the band edges", "method": {"name": "r²SCAN with spin–orbit coupling", "program": "dft", "known_error": "In our tests on 11 semiconductors with no atom heavier than tellurium, r²SCAN's split-off energies were typically 5% under the measured ones (in Carrier and Wei, arXiv:cond-mat/0403409), while its gaps are usually too narrow, and its spin splittings have had only one test against measurement (Sakano et al., arXiv:1205.3005)."}, "notes": ["The bands, and so the gap, were made self-consistent with spin–orbit coupling, with no atom moved.", "The crystal has an inversion, which with time reversal keeps every level twofold, so no band's spins are split.", "Coordinates of k are in the reciprocal axes of the conventional cell.", "The remaining notes are on the crystal's structure and ground state.", "In a crystal of molecules, the gap in r²SCAN+rVV10 was typically 35 to 45% narrower than by G₀W₀ in our tests."], "structure": {"cell": {"a": 10.431, "b": 6.857, "c": 8.105, "beta": 116.65}, "sites": [["C", "4i", 0.1355, 0, 0.4192], ["C", "4i", 0.2587, 0, 0.922], ["C", "4i", 0.3456, 0, 0.3021], ["H", "4i", 0.0195, 0, 0.3687], ["H", "4i", 0.3008, 0, 0.8209], ["H", "8j", 0.1808, 0.131, 0.5005], ["H", "8j", 0.1939, 0.1304, 0.9036], ["N", "4i", 0.4276, 0, 0.4781], ["S", "4i", 0.1597, 0, 0.2131], ["S", "4i", 0.4171, 0, 0.142]], "relaxed_in": "r²SCAN+rVV10", "starting_structure": "a measured one from the Crystallography Open Database"}, "values": {"r²SCAN_gap_without_the_coupling_eV": 2.53, "r²SCAN_gap_with_the_coupling_eV": 2.53, "valence_top_at": "Γ", "conduction_bottom_at": "zone-boundary point k = (1, 0, 0)", "valence_spin_splitting_meV": 0, "valence_spin_splitting_coefficient_α_eV_Å": 0, "conduction_spin_splitting_meV": 0, "conduction_spin_splitting_coefficient_α_eV_Å": 0}, "ground_state": {"method": "r²SCAN+rVV10", "program": "dft", "energy_above_hull_meV_per_atom": 213, "magnetic_order": "none"}, "notes_on_the_results": {"notes": ["Without the coupling, neither edge is a threefold level that lies clear of the other bands, so no split-off energy is given.", "The remaining notes are on the crystal's structure and ground state.", "Its volume ends 8% smaller than in the measured structure from which it began. The calculation leaves out thermal and zero-point expansion."]}, "run_times": {"this_property": ["r²SCAN single point (24 atoms, 45 k-points): 8 s on 4 vCPUs (AMD EPYC).", "r²SCAN single point (24 atoms, 144 k-points): 6 s on 16 vCPUs (AMD EPYC).", "r²SCAN single point with band energies (24 atoms, 45 k-points, bands at 79 k-points): 8 s on 16 vCPUs (AMD EPYC).", "r²SCAN single point with band energies (24 atoms, 45 k-points, bands at 10 k-points): 8 s on 4 vCPUs (AMD EPYC).", "r²SCAN+SOC single point with band energies (24 atoms, 45 k-points, with a search for the band edges over many further k-points): 12 s on 16 vCPUs (AMD EPYC).", "Together these used 8.0 vCPU-minutes."]}}